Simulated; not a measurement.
{"formula": "LaY2Pd", "space_group": "Cmcm", "property": "plasma frequency and Fermi velocity", "method": {"name": "r²SCAN", "program": "The DFT code and BoltzTraP2 26.3.1", "known_error": "In our tests on 28 metals, its plasma frequencies missed the measured ones by 13% in the median and were mostly too high, most of all in the magnets Fe and FeSn, at 1.7 and 2.6 times the measured."}, "notes": ["BoltzTraP2 interpolated the bands from 2711 irreducible k-points. The sums over the Fermi surface are at 300 K, without spin–orbit coupling. The plasma frequency is Drude's, unscreened. All electrons are taken to have one mean free path λ, which isn't calculated. Correlations that make electrons heavier are left out.", "These are the figures of the magnetic order that is given, and can change much with that order.", "The remaining notes are on the crystal's structure and ground state.", "r²SCAN can give a metal moments that are too large, or that the real one lacks, and can choose the wrong order."], "values": {"plasma_frequency_eV": 2.4, "rms_fermi_velocity_1e5_m_per_s": 2.71, "resistivity_times_mean_free_path_1e-16_ohm_m2": 25.0, "lowest_plasma_frequency_eV": 2.07, "highest_plasma_frequency_eV": 2.64, "resistivity_times_mean_free_path_along_best_axis_1e-16_ohm_m2": 21.8, "resistivity_times_mean_free_path_along_worst_axis_1e-16_ohm_m2": 31.2, "spin_polarisation_of_current_percent": 9}, "structure": {"cell": {"a": 3.8, "b": 12.723, "c": 9.863}, "sites": [["La", "4c", 0, 0.0735, 0.25], ["Y", "8f", 0, 0.3577, 0.0664], ["Pd", "4c", 0, 0.7614, 0.25]], "relaxed_in": "r²SCAN", "starting_structure": "a calculated one from the Alexandria database"}, "ground_state": {"method": "r²SCAN", "program": "dft", "energy_above_hull_meV_per_atom": 34, "magnetic_order": "ferromagnetic", "kind_of_order_is_decided_in_this_method": false}, "notes_on_the_results": {"notes": ["The plasma frequency is 2.64 eV along a, 2.47 along c and 2.07 along b, with a root mean square of 2.40.", "The resistivity times λ is 21.8 × 10⁻¹⁶ Ω m² along a, 23.9 along c and 31.2 along b, with a harmonic mean of 25.0.", "The mean plasma frequency is 1.77 eV for the majority spin and 1.62 eV for the minority spin, which add in squares. In these sums the two spins have 0.59 and 0.30 states per eV and atom, with root-mean-square velocities of 2.46 and 3.15 × 10⁵ m/s. With one relaxation time, the current's spin polarisation is 9%, in favour of the majority spin.", "The remaining notes are on the crystal's structure and ground state.", "Another structure of this formula, one from Alexandria in space group Pnma, lies 22 meV per atom below the crystal."]}, "run_times": {"this_property": ["r²SCAN single point with band energies, 13 runs (8 atoms, 432 k-points, spin-polarised): from 51 s (bands at 320 k-points) to 2.2 min (bands at 678 k-points) on 16 vCPUs (Intel Xeon), summing to 16 min.", "BoltzTraP2, band interpolation and Boltzmann transport, 5 runs (8 atoms, 16 bands): from 4 s (66 irreducible k-points) to 48 s (2,711 irreducible k-points) on 4 vCPUs (AMD EPYC), summing to 70 s.", "Together these used 4.4 vCPU-hours."]}}